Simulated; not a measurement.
{"material": "amorphous Hf₅₄Zr₂₇Y₁₀Si₉ oxide", "nominal_atomic_percent": {"Hf": 18.31, "O": 66.1, "Si": 3.05, "Y": 3.39, "Zr": 9.15}, "how_its_cells_were_made": "The learned potential PET-MAD-S 1.6 cooled 6 melts of about 100 atoms (starting temperature 4000 to 4500 K) at 89 to 99 K/ps, with its pressure corrected to DFT's, to 45% of their starting temperature, and then to 300 K in a few ps. VASP, in r²SCAN+rVV10 without spin, then relaxed each glass's atoms and volume at 0 K. Springs kept the hot anions from pairing. So fast a quench leaves more disorder than a real glass has, and the composition may really crystallise or unmix.", "cell": "Number 5 of 6. One cell's values scatter about the glass's.", "atoms_in_the_cell": {"Hf": 19, "O": 68, "Si": 3, "Y": 4, "Zr": 9}, "structure": {"method": "A learned potential's quench, last relaxed in r²SCAN+rVV10 by our DFT code.", "cubic_cell_side_angstrom": 10.784, "positions_angstrom": {"Hf": [[4.77, 6.91, 1.45], [9.22, 1.61, 1.8], [6.62, 5.16, 3.51], [8.0, 5.88, 6.8], [3.12, 9.61, 6.54], [1.25, 2.93, 10.2], [4.44, 3.44, 1.26], [1.02, 10.3, 3.96], [8.69, 3.0, 8.58], [6.08, 0.32, 7.07], [0.82, 1.28, 7.09], [0.16, 8.2, 6.72], [10.35, 6.83, 3.96], [9.76, 3.16, 5.17], [5.68, 9.14, 4.03], [6.48, 1.15, 10.09], [0.19, 8.99, 1.03], [10.18, 5.77, 9.8], [4.02, 1.81, 4.54]], "O": [[8.45, 5.3, 8.73], [6.67, 6.98, 7.76], [7.82, 1.23, 8.02], [6.51, 5.75, 5.41], [9.78, 7.9, 2.28], [5.55, 4.57, 7.69], [9.64, 9.38, 7.6], [0.66, 10.06, 10.06], [10.56, 4.95, 4.75], [3.47, 3.12, 6.03], [7.75, 1.28, 3.35], [7.4, 9.33, 3.09], [9.93, 1.14, 5.71], [4.53, 8.09, 5.52], [1.71, 9.95, 2.06], [1.11, 10.23, 6.16], [4.36, 3.96, 10.07], [8.4, 3.49, 1.61], [1.31, 7.12, 2.81], [5.8, 5.01, 1.45], [2.06, 2.66, 8.41], [4.12, 0.48, 6.04], [10.3, 2.52, 3.36], [1.92, 1.28, 4.31], [8.41, 0.98, 0.02], [0.63, 7.25, 0.06], [2.51, 1.13, 10.62], [2.05, 8.2, 7.61], [7.13, 3.16, 9.76], [3.22, 6.75, 0.14], [3.72, 5.7, 5.15], [5.15, 1.57, 8.5], [5.37, 1.81, 0.81], [4.17, 8.5, 2.53], [8.61, 3.84, 6.76], [5.71, 10.12, 0.29], [6.15, 7.08, 3.04], [6.13, 7.35, 10.77], [10.67, 4.97, 1.63], [2.3, 0.11, 8.14], [1.4, 5.06, 9.98], [6.8, 9.88, 5.62], [4.89, 0.11, 3.53], [8.58, 5.94, 0.44], [2.89, 5.3, 7.57], [10.17, 3.72, 9.76], [3.51, 5.77, 2.49], [0.12, 6.66, 8.18], [8.52, 5.76, 3.02], [10.45, 8.84, 4.68], [2.33, 3.72, 1.05], [0.24, 2.03, 0.97], [7.84, 3.63, 4.35], [6.16, 1.81, 5.48], [10.34, 1.41, 8.62], [9.31, 7.03, 5.87], [9.15, 9.14, 10.78], [1.32, 6.82, 5.35], [3.33, 9.47, 10.16], [2.58, 9.19, 4.54], [4.32, 7.13, 8.64], [5.56, 3.18, 3.44], [3.44, 2.02, 2.5], [10.07, 10.67, 2.68], [6.97, 10.05, 8.92], [4.82, 9.61, 7.71], [0.67, 3.16, 6.35], [2.0, 4.11, 3.77]], "Si": [[9.05, 4.94, 1.66], [2.2, 10.58, 9.73], [6.85, 2.36, 4.13]], "Y": [[3.91, 10.73, 1.48], [6.37, 5.26, 9.71], [8.69, 10.31, 4.58], [7.84, 8.09, 1.4]], "Zr": [[4.03, 3.24, 8.08], [4.85, 6.31, 6.81], [1.78, 5.8, 1.28], [1.43, 2.63, 2.67], [5.33, 8.86, 9.48], [2.34, 6.7, 8.98], [1.87, 4.7, 5.67], [9.15, 10.44, 9.17], [3.0, 7.24, 4.06]]}}, "density": {"method": "The volume that VASP's r²SCAN+rVV10 gave after the learned potential's quench.", "known_error": "It was 4% from the measured density (root mean square) in 45 oxide glasses and dense films.", "g_per_cm3": 7.6}, "thermal_conductivity": {"method": "Calculated by the harmonic theory of Allen and Feldman, in r²SCAN+rVV10 without spin, by our plane-wave PAW DFT code. That relaxed the cell's atoms again at its volume, to 0.003 eV/Å, and found its force constants by perturbation theory, at 500 eV and Γ. They were interpolated to 4×4×4 wavevectors, with the long-ranged forces of the Born charges. A mode's diffusivity sums its couplings to the others by the heat flux, and we gave that sum's delta function a Gaussian's standard deviation of 1.1 meV, which is four spacings of the lower half of the modes. The modes have Bose–Einstein statistics, and the structure is frozen at every temperature. Anharmonicity, the long free paths of sound waves, any electrons' heat and a film's interfaces are left out.", "known_error": "It usually reads low, and it failed its check on films. For about 55 bulk oxide glasses at room temperature, it gave a median 0.8 of the measured value, and 0.65 to 1.1 for eight in ten. About a quarter of those were measured as diffusivities, which we multiplied by our own heat capacities. For 19 oxide and nitride films the median was 0.8 too, but that range was 0.5 to 1.6, and it predicted the changes between one laboratory's films no better than assuming none. In–Zn and In–Ga–Zn oxides read 0.45 to 0.75, and no oxide of Hf or Zr could be checked. Other temperatures are nearly unchecked, and the cold values can be much lower still, as Si₃N₄'s was at 100 K.", "at_300_k_w_per_m_k": 0.862, "along_x_y_and_z_at_300_k_w_per_m_k": [0.861, 0.808, 0.919], "by_temperature_w_per_m_k": {"100 K": 0.428, "150 K": 0.593, "200 K": 0.714, "250 K": 0.801, "300 K": 0.862, "400 K": 0.939, "500 K": 0.982, "600 K": 1.01}}, "dielectric_response": {"method": "Perturbation theory in r²SCAN+rVV10 by our DFT code, on a shifted 2×2×2 mesh, with the ions' part from the harmonic modes at Γ. One soft mode can dominate that part in a cell.", "known_error": "These weren't themselves checked against measurements. In 356 oxide cells both constants were a median 2% above those of a method in VASP, whose static constant erred by about 25% against measured oxides. That one was 1.6 to 1.8 times too high for five of nine films with much La or Zr, and only 0.4 to 0.6 of the four highest measured constants, those of Nb₂O₅, SrTa₂O₆, LaLuO₃ and a bismuth borate.", "electronic_dielectric_constant": 4.34, "static_dielectric_constant": 19.0, "mean_born_charges_e": {"Hf": 5.02, "O": -2.46, "Si": 3.39, "Y": 3.98, "Zr": 5.09}}, "run_times": ["r²SCAN+rVV10 relaxation, perturbation theory with a field and Allen–Feldman sums in our DFT code (103 atoms): 852 s on 16 vCPUs (AMD EPYC)."]}